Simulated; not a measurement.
{"formula": "PrH2I", "space_group": "R-3m", "property": "refractive index and optical absorption", "method": {"name": "r²SCAN+rVV10 by independent particles, moved to HSE06's gap, without excitons, local fields, phonons or spin–orbit coupling", "program": "our DFT code", "known_error": "We have no test with 4f electrons held in the core, and in our tests on 54 other crystals with direct gaps over 1.2 eV, it missed the refractive index measured below the gap by 3% on average."}, "notes": ["Local fields would lower the index and the absorption most for light polarised perpendicular to its layers. In our tests on four layered semiconductors, that index less the one within the layers was 0.2 to 0.6 too high, so a large birefringence may be half the real one, and a small one many times too small or of the wrong sign. If p, d or f levels of I form a band edge, spin–orbit coupling mixes them, which can shrink the spread between polarisations. The 4f electrons of Pr are held in the core, so every transition from or to them is missing, and the real crystal can absorb light below these onsets.", "The onsets share the error of HSE06's gap. In our tests on six semiconductors with 4f electrons in the core, HSE06's gap was narrower than the measured one, mostly an edge of absorption, by 0.35 eV on average and by up to 0.6.", "The remaining notes are on the crystal's structure and ground state.", "Pr is calculated as trivalent, with its 4f electrons held in the core, so their moment and levels are left out. Its PAW file is pslibrary's, regenerated with an added f projector that was set by agreement with VASP.", "The gap in r²SCAN+rVV10 is usually too narrow, but the 4f levels that are left out, above all Pr's and Tb's, can really lie inside a wide gap, and make the real one narrower still.", "The ground state's values with spin–orbit coupling are our DFT code's without it, plus the changes that VASP finds in r²SCAN, since our DFT code can't add it with our PAW files that hold 4f electrons in the core."], "values": {"refractive_index_at_long_wavelengths": 2.38, "electronic_permittivity": 5.67, "refractive_index_at_589_nm": 2.57, "refractive_index_at_589_nm_by_polarisation": {"across c": 2.62, "along c": 2.46}, "birefringence_at_long_wavelengths": 0.083, "birefringence_at_589_nm": 0.169, "abbe_number": null, "onset_of_direct_absorption_at_1_per_μm_eV": 2.69, "onset_above_band_gap_eV": 0.28, "onset_of_direct_absorption_at_10_per_μm_eV": 2.69, "direct_absorption_at_589_nm_per_μm": 0, "efficiency_of_an_ideal_solar_cell_0.5_μm_thick_by_direct_absorption_percent": 7.9}, "structure": {"cell": {"a": 4.037, "c": 33.88}, "sites": [["Pr", "6c", 0, 0, 0.117], ["H", "6c", 0, 0, 0.1869], ["H", "6c", 0, 0, 0.4555], ["I", "6c", 0, 0, 0.282]], "relaxed_in": "r²SCAN+rVV10", "starting_structure": "a calculated one, made by putting other elements into a structure from the Materials Project or the Crystallography Open Database and relaxing it with the learned potential PET-OMat"}, "ground_state": {"method": "r²SCAN+rVV10", "program": "our DFT code", "energy_above_hull_meV_per_atom": 0, "magnetic_order_without_4f_moments": "none"}, "notes_on_the_results": {"notes": ["Every transition is moved up by 0.42 eV, which makes the least direct gap 2.69 eV, as in HSE06. The band gap in HSE06 is 2.41 eV, and without phonons nothing is absorbed between the two.", "The transition across r²SCAN+rVV10's least direct gap, at Γ, is allowed: its Kane energy 2|p|²/m is 9.79 eV, as a mean over polarisations (15 across c and 0.00 along c). That is summed over the 2 transitions within about 0.03 eV of the lowest.", "Some polarisation reaches 1 per μm at 2.69 eV, and at 2.80 eV all of them do, a spread of 0.10 eV. By axis, it is first reached at 2.69 eV across c and 2.80 eV along c.", "Up to 10 eV, the mean ε₂, smoothed by 0.1 eV, has peaks of 2.1 at 2.8 eV, 6.3 at 4.7 eV and 8.6 at 6.3 eV.", "The mean index rises by 0.3008 from 656 to 486 nm, for an Abbe number of 5.2, which doesn't count, since the crystal absorbs at or near those wavelengths.", "Sunlight (AM1.5G) offers 7.4 mA/cm² above the band gap of 2.41 eV, of which a film 500 nm thick on a mirror, with no reflection at its front, absorbs 4.1 by direct transitions. With only the radiative loss of a perfect absorber with that gap, a film's efficiency would be 7.9%."]}, "run_times": {"this_property": ["Our DFT code, HSE06 single point with band energies (8 atoms, 100 k-points, bands at 2 k-points): 71 s on 16 vCPUs (Intel Xeon).", "Our DFT code, r²SCAN+rVV10 single point with independent-particle optics (8 atoms, 98 k-points, 72 bands, k·p interpolation between the k-points): 32 s on 4 vCPUs (Intel Xeon).", "Our DFT code, r²SCAN+rVV10 single point with independent-particle optics (8 atoms, 98 k-points, 1 k-point for the optics, 24 empty bands): 19 s on 4 vCPUs (Intel Xeon).", "Together these used 22 vCPU-minutes."]}}